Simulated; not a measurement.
{"formula": "SrCa3Rh", "space_group": "Pm-3m", "property": "relaxed structure and formation energy", "method": {"name": "r²SCAN", "program": "dft", "known_error": "On alloys and other crystals with few anions or none in our tests, it missed measured formation enthalpies by 0.05 eV per atom and volumes by 1.5% on average. Its competing phases and elements may have used any of our builds. Put on one zero, their energies agreed within 0.13 meV per atom in nine of ten, but about one magnetic run in fifty ended in another state."}, "notes": ["A learned potential took the relaxation's first steps, and DFT finished it. No distortion of lower symmetry was looked for, except any that an order of spins or orbitals brings, so the crystal may be unstable against one.", "The hull is built from a list of measured and predicted phases of these elements, in the same method. Most of those were relaxed by a learned potential and then loosely by DFT, which in a few left the potential's cell as it was.", "In our tests the cohesive energies of 22 transition metals missed by 0.4 eV per atom on average, and a compound carries its elements' errors in proportion.", "The states at the Fermi level are averaged over about 0.1 eV.", "The formation energy is relative to fcc Sr (ferromagnetic in r²SCAN, unlike the real metal; the moments lower that metal by about 8 meV per Sr atom), fcc Ca and fcc Rh.", "Our list of phases has no other structure of this formula, so none was compared."], "caution": "Some of these results are doubtful; see the notes after them.", "values": {"formation_energy_eV_per_atom": -0.208, "energy_above_hull_meV_per_atom": 35, "cohesive_energy_eV_per_atom": 2.91, "band_gap_eV": 0.0, "states_at_fermi_level_per_eV_per_atom": 0.73, "unenhanced_sommerfeld_coefficient_mJ_per_K2_per_mol_of_atoms": 1.73, "density_g_per_cm3": 2.86, "volume_Å3_per_atom": 36.05, "magnetic_order": "ferromagnetic", "kind_of_order_is_decided_in_this_method": false, "net_moment_μB_per_formula_unit": 0.83, "dimensions_of_bonding": 3, "is_polar": false, "nearest_neighbours_Å": {"Ca–Rh": 2.82, "Sr–Ca": 3.99}, "neighbours": {"Sr": "12 Ca at 3.99 Å [cuboctahedron]", "Ca": "2 Rh at 2.82 Å (180° apart), 4 Sr at 3.99 Å and 8 Ca at 3.99 Å", "Rh": "6 Ca at 2.82 Å [octahedron]"}, "lowest_mixture_of_other_formulas": [{"formula": "Ca3Rh", "space_group": "Pnma", "share_of_atoms": 0.8, "formation_energy_eV_per_atom": -0.305, "structure_is_by_analogy": true}, {"formula": "Sr", "share_of_atoms": 0.2}], "energy_above_that_mixture_meV_per_atom": 35}, "structure": {"cell": {"a": 5.649}, "sites": [["Sr", "1a", 0, 0, 0], ["Ca", "3c", 0, 0.5, 0.5], ["Rh", "1b", 0.5, 0.5, 0.5]], "relaxed_in": "r²SCAN", "before_relaxation": {"source": "a calculated one from the Alexandria database", "space_group": "Pm-3m", "cell": {"a": 5.656}, "sites": [["Sr", "1a", 0, 0, 0], ["Ca", "3c", 0, 0.5, 0.5], ["Rh", "1b", 0.5, 0.5, 0.5]]}}, "notes_on_the_results": {"notes": ["The magnetic order is undecided, since a rougher run with opposed spins, which are slight within the atomic spheres, ended near or below parallel spins and wasn't followed up. DFT often gives a metal weak moments that the real one lacks, so this one's may not be real."]}, "run_times": {"relaxation_and_ground_state": ["The learned potential PET-MAD, first guess at the structure, which DFT may not use (5 atoms): 13 s on 4 vCPUs (Intel Xeon).", "r²SCAN single point, 7 runs: from 6 s (5 atoms, 256 k-points, light settings) to 54 s (10 atoms, 128 k-points, spin-polarised, light settings) on 4 vCPUs (Intel Xeon), summing to 2.4 min.", "r²SCAN relaxation, 3 runs (5 atoms, 4 steps): from 15 s (500 k-points) to 26 s (256 k-points, spin-polarised) on 4 vCPUs (Intel Xeon), summing to 59 s.", "r²SCAN relaxation (5 atoms, 500 k-points, spin-polarised, 4 steps): 13 s on 16 vCPUs (Intel Xeon).", "r²SCAN single point with band energies (5 atoms, 500 k-points, bands at 68 k-points, spin-polarised): 33 s on 4 vCPUs (Intel Xeon).", "Together these used 20 vCPU-minutes."]}}